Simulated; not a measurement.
{"formula": "Lu2O3", "space_group": "C2/m", "property": "phonon spectrum", "method": {"name": "harmonic phonons by finite displacements in r²SCAN", "program": "The DFT code for the forces and phonopy 4.13 for the interpolation, with our own scripts for the force constants and sums", "known_error": "In our tests of r²SCAN on insulators without moments, the highest optical frequency at Γ, without any longitudinal shift, was typically 1.3% from the measured one (91 crystals) and the entropy at 298 K 1.2% (62), with nine in ten within about 6 and 4%, but one soft polar mode was 30% too low."}, "notes": ["The force constants are from frozen waves at 6 distinct wavevectors, on a superlattice that is at least 6 Å across.", "The LO–TO splitting is from Born charges and ε∞ found by perturbation theory with r²SCAN.", "The optical frequencies at Γ are without the shift of the longitudinal modes.", "On a superlattice under 10 Å across the displacements may be off by 5% or more, since it has few of the long waves on which they rest.", "The sums over the modes are given whether or not the crystal survives to each temperature, and leave out anharmonicity and thermal expansion.", "An instability between the calculated wavevectors could be missed, as could a weak one to a uniform strain.", "The Debye temperature is that of a Debye spectrum with the same mean frequency, and can lie far from the usual one, which rests on the sound waves.", "The dispersion's lines are in the reciprocal axes of the conventional cell, and run from Γ up to the wave that doubles the primitive cell. A point with * is interpolated, which is least sure for the lowest branches, and can make a real mode imaginary. At ζ = 0 the longitudinal modes have their shift for that direction. On a superlattice under 10 Å across, a low mode with * can be off by half or more, as one was in our test of HfVGe.", "Wavevectors q are in the reciprocal axes of the conventional cell.", "The remaining notes are on the crystal's structure and ground state.", "The gap in r²SCAN is typically 20 to 30% too narrow, by our tests."], "caution": "The crystal's structure or ground state is in some doubt; see the notes after the results.", "values": {"has_imaginary_modes": false, "highest_frequency_cm-1": 650, "optical_frequencies_at_gamma_cm-1": [66, 73, 83, 86, 96, 97, 103, 111, 116, 124, 132, 162, 173, 177, 214, 216, 251, 267, 277, 294, 294, 314, 322, 323, 380, 389, 407, 424, 426, 442, 450, 453, 461, 463, 491, 496, 534, 551, 590, 612, 618, 641], "highest_longitudinal_frequency_at_gamma_cm-1": 643, "frequencies_at_zone_boundary_cm-1": {"q = (0, 0, 1/2)": [39, 41, 51, 59, 81, 91, 93, 101, 103, 109, 110, 113, 115, 133, 147, 154, 167, 215, 241, 262, 266, 282, 294, 307, 338, 343, 379, 385, 400, 411, 422, 430, 454, 457, 458, 462, 486, 491, 502, 536, 586, 603, 624, 634, 641], "q = (1, 0, 0)": [57, 65, 66, 69, 71, 81, 81, 97, 98, 100, 105, 117, 121, 124, 173, 176, 195, 196, 248, 248, 273, 294, 299, 309, 313, 341, 355, 374, 378, 405, 434, 436, 450, 453, 458, 466, 468, 510, 515, 545, 578, 597, 621, 630, 646], "q = (1/2, 1/2, 1/2)": [60, 69, 89, 94, 96, 103, 112, 112, 134, 138, 148, 150, 171, 181, 182, 204, 205, 215, 240, 254, 261, 286, 316, 322, 339, 350, 363, 367, 407, 414, 415, 421, 438, 442, 457, 460, 507, 512, 513, 552, 554, 560, 575, 603, 612], "q = (1/2, 1/2, 0)": [62, 66, 86, 99, 103, 105, 106, 116, 130, 130, 142, 146, 174, 183, 191, 196, 203, 219, 235, 252, 254, 283, 313, 335, 339, 340, 369, 383, 401, 410, 412, 427, 430, 450, 457, 466, 504, 507, 512, 546, 549, 570, 575, 601, 616], "q = (1, 0, 1/2)": [63, 65, 65, 74, 75, 76, 76, 83, 102, 106, 111, 118, 127, 142, 149, 161, 190, 197, 212, 265, 266, 277, 324, 327, 329, 356, 371, 376, 392, 408, 428, 435, 451, 455, 460, 466, 470, 474, 537, 547, 561, 590, 624, 625, 650]}, "dispersion_cm-1": {"(ζ, 0, 0)": {"ζ = 0": [0, 0, 0, 66, 73, 86, 87, 96, 97, 104, 111, 116, 124, 142, 162, 173, 187, 216, 230, 267, 277, 292, 294, 308, 316, 322, 323, 380, 407, 424, 426, 433, 450, 453, 461, 463, 475, 491, 534, 549, 569, 612, 618, 627, 641], "ζ = 1/2*": [33, 38, 58, 66, 76, 82, 87, 87, 98, 98, 113, 115, 116, 145, 166, 175, 186, 210, 233, 269, 270, 291, 296, 313, 313, 327, 334, 377, 399, 412, 433, 435, 451, 452, 459, 467, 468, 502, 524, 547, 573, 604, 620, 629, 644], "ζ = 1": [57, 65, 66, 69, 71, 81, 81, 97, 98, 100, 105, 117, 121, 124, 173, 176, 195, 196, 248, 248, 273, 294, 299, 309, 313, 341, 355, 374, 378, 405, 434, 436, 450, 453, 458, 466, 468, 510, 515, 545, 578, 597, 621, 630, 646]}, "(0, ζ, 0)": {"ζ = 0": [0, 0, 0, 66, 76, 83, 86, 97, 97, 103, 111, 116, 124, 132, 162, 173, 177, 214, 216, 251, 277, 294, 294, 314, 315, 323, 367, 389, 403, 407, 424, 442, 449, 450, 453, 461, 491, 496, 534, 551, 590, 597, 612, 618, 641], "ζ = 1/2*": [62, 67, 91, 98, 101, 101, 105, 118, 126, 136, 139, 147, 174, 187, 189, 195, 210, 211, 242, 243, 259, 285, 311, 332, 334, 349, 364, 382, 401, 412, 420, 425, 425, 445, 456, 472, 508, 510, 514, 526, 565, 567, 571, 602, 616], "ζ = 1": [57, 65, 66, 69, 71, 81, 81, 97, 98, 100, 105, 117, 121, 124, 173, 176, 195, 196, 248, 248, 273, 294, 299, 309, 313, 341, 355, 374, 378, 405, 434, 436, 450, 453, 458, 466, 468, 510, 515, 545, 578, 597, 621, 630, 646]}, "(0, 0, ζ)": {"ζ = 0": [0, 0, 0, 66, 73, 86, 86, 96, 97, 104, 111, 116, 124, 139, 162, 173, 177, 216, 222, 254, 267, 277, 294, 314, 322, 323, 380, 385, 407, 424, 426, 437, 450, 453, 461, 463, 473, 491, 518, 534, 588, 599, 618, 639, 641], "ζ = 1/4*": [21, 29, 56, 57, 74, 78, 95, 95, 98, 99, 113, 114, 129, 140, 154, 161, 171, 214, 234, 259, 267, 280, 291, 311, 329, 334, 379, 382, 409, 421, 424, 427, 452, 457, 460, 462, 480, 491, 510, 536, 587, 601, 621, 637, 641], "ζ = 1/2": [39, 41, 51, 59, 81, 91, 93, 101, 103, 109, 110, 113, 115, 133, 147, 154, 167, 215, 241, 262, 266, 282, 294, 307, 338, 343, 379, 385, 400, 411, 422, 430, 454, 457, 458, 462, 486, 491, 502, 536, 586, 603, 624, 634, 641]}}, "density_of_states": {"bin_width_cm-1": 40, "percent_of_modes": [0, 7, 14, 9, 8, 4, 5, 5, 7, 6, 8, 9, 5, 4, 5, 5, 0]}, "mean_frequency_cm-1": 308, "mean_frequency_by_element_cm-1": {"Lu": 139, "O": 420}, "debye_temperature_of_the_mean_frequency_K": 590, "widest_gap_cm-1": 0, "zero_point_energy_meV_per_atom": 57.2, "vibrational_free_energy_meV_per_atom": {"50 K": 57, "100 K": 55, "200 K": 43, "298 K": 23, "600 K": -76, "1000 K": -263}, "vibrational_entropy_J_per_K_mol_atoms": {"50 K": 2.1, "100 K": 6.8, "200 K": 15.7, "298 K": 23.1, "600 K": 38.6, "1000 K": 50.9}, "isochoric_heat_capacity_J_per_K_mol_atoms": {"50 K": 4.3, "100 K": 9.5, "200 K": 16.6, "298 K": 20.2, "600 K": 23.5, "1000 K": 24.4}, "isochoric_specific_heat_at_298_K_J_per_g_K": 0.254, "mean_on_site_force_constant_N_per_m": {"Lu": 258, "O": 181}, "rms_displacement_along_one_axis_at_298_K_Å": {"Lu": 0.066, "O": 0.078}, "rms_displacement_along_one_axis_at_0_K_Å": {"Lu": 0.03, "O": 0.054}, "rms_displacement_by_axis_at_298_K_Å": {"Lu": {"a": 0.07, "b": 0.06, "c": 0.066}, "O": {"a": 0.084, "b": 0.074, "c": 0.077}}}, "measured": ["Measured on Lu2O3 (Mn2O3 type, Ia-3): Debye temperature 376.1 K (polycrystal, 293 K, from elastic constants, 96% dense).", "Measured on Lu2O3 (Ia-3): heat capacity 101.8 J/(mol K) (298.15 K).", "Measured on Lu2O3 (Mn2O3 type, Ia-3): heat capacity 102.1 J/(mol K) (293 K).", "Measured on Lu2O3 (Ia-3): highest zone-centre phonon 612 cm⁻¹ (Raman).", "Measured on Lu2O3 (Ia-3): standard entropy 110 J/(mol K) (298.15 K, evaluated compilation).", "Measured on Lu2O3 (Ia-3): standard entropy 109.9 J/(mol K) (298 K, low-temperature calorimetry)."], "structure": {"cell": {"a": 13.755, "b": 3.387, "c": 8.413, "beta": 100.39}, "sites": [["Lu", "4i", 0.1352, 0, 0.4867], ["Lu", "4i", 0.1914, 0, 0.1374], ["Lu", "4i", 0.4678, 0, 0.1853], ["O", "2a", 0, 0, 0], ["O", "4i", 0.0305, 0, 0.657], ["O", "4i", 0.292, 0, 0.3779], ["O", "4i", 0.3257, 0, 0.0323], ["O", "4i", 0.3727, 0, 0.7194]], "relaxed_in": "r²SCAN", "starting_structure": "a calculated one from the Materials Project"}, "ground_state": {"method": "r²SCAN", "program": "dft", "energy_above_hull_meV_per_atom": 43, "magnetic_order": "none"}, "notes_on_the_results": {"notes": ["The zone's boundary is listed only where a wave doubles the cell. The softest mode there has 92% of its kinetic energy on Lu, and moves the atoms mostly along b. Lu moves furthest.", "The spectrum has no gap wider than 6 cm⁻¹.", "The remaining notes are on the crystal's structure and ground state.", "The crystal lies 43 meV per atom above another structure of this formula, a measured one (COD 1537844) in space group Ia-3."]}, "run_times": {"this_property": ["r²SCAN single point, 35 runs (15 atoms, 80 k-points): 22 to 34 s each on 4 vCPUs (AMD EPYC), summing to 18 min.", "r²SCAN single point, 98 runs (30 atoms, 40 k-points): 15 to 28 s each on 16 vCPUs (AMD EPYC), summing to 36 min.", "r²SCAN DFPT permittivity and Born charges with their ground state (15 atoms, 60 k-points, further k-points of its own for the field's response): 28 s on 4 vCPUs (Intel Xeon 6975P-C).", "phonopy, phonon spectrum and thermal properties from given force constants (15 atoms): 7 s on 4 vCPUs (AMD EPYC).", "phonopy, phonon density of states from given force constants (15 atoms): 5 s on 4 vCPUs (AMD EPYC).", "phonopy, phonon dispersion from given force constants (15 atoms): 2 s on 4 vCPUs (AMD EPYC).", "Together these used 11 vCPU-hours."]}}